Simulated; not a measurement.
{"formula": "CaYRh2", "space_group": "P4/mmm", "property": "relaxed structure and formation energy", "method": {"name": "r²SCAN", "program": "dft", "known_error": "On alloys and other crystals with few anions or none in our tests, it missed measured formation enthalpies by 0.05 eV per atom and volumes by 1.5% on average. Its competing phases and elements may have used any of our builds. Put on one zero, their energies agreed within 0.13 meV per atom in nine of ten, but about one magnetic run in fifty ended in another state."}, "notes": ["A learned potential took the relaxation's first steps, and DFT finished it. No distortion of lower symmetry was looked for, except any that an order of spins or orbitals brings, so the crystal may be unstable against one.", "The hull is built from a list of measured and predicted phases of these elements, in the same method. Most of those were relaxed by a learned potential and then loosely by DFT, which in a few left the potential's cell as it was.", "In our tests the cohesive energies of 22 transition metals missed by 0.4 eV per atom on average, and a compound carries its elements' errors in proportion.", "The states at the Fermi level are averaged over about 0.1 eV.", "The formation energy is relative to fcc Ca, hcp Y (ferromagnetic in r²SCAN, unlike the real metal; the moments lower that metal by about 40 meV per Y atom) and fcc Rh."], "values": {"formation_energy_eV_per_atom": -0.605, "energy_above_hull_meV_per_atom": 40, "cohesive_energy_eV_per_atom": 4.88, "band_gap_eV": 0.0, "states_at_fermi_level_per_eV_per_atom": 0.36, "unenhanced_sommerfeld_coefficient_mJ_per_K2_per_mol_of_atoms": 0.85, "density_g_per_cm3": 7.09, "volume_Å3_per_atom": 19.6, "magnetic_order": "none", "dimensions_of_bonding": 3, "is_polar": false, "nearest_neighbours_Å": {"Ca–Rh": 2.94, "Y–Rh": 2.94}, "neighbours": {"Ca": "8 Rh at 2.94 Å, 4 Y at 3.39 Å and 2 Ca at 3.41 Å", "Y": "8 Rh at 2.94 Å, 4 Ca at 3.39 Å and 2 Y at 3.41 Å", "Rh": "4 Ca at 2.94 Å, 4 Y at 2.94 Å and 6 Rh (4 at 3.39 and 2 at 3.41 Å)"}, "lowest_mixture_of_other_formulas": [{"formula": "CaY5Rh6", "space_group": "Immm", "share_of_atoms": 0.484, "formation_energy_eV_per_atom": -0.801, "structure_is_from": "Alexandria"}, {"formula": "CaYRh4", "space_group": "F-43m", "share_of_atoms": 0.29, "formation_energy_eV_per_atom": -0.627, "structure_is_from": "Alexandria"}, {"formula": "Ca5Rh2", "space_group": "C2/c", "share_of_atoms": 0.226, "formation_energy_eV_per_atom": -0.333, "structure_is_from": "Alexandria"}], "energy_above_that_mixture_meV_per_atom": 40}, "structure": {"cell": {"a": 4.794, "c": 3.411}, "sites": [["Ca", "1a", 0, 0, 0], ["Y", "1c", 0.5, 0.5, 0], ["Rh", "2e", 0, 0.5, 0.5]], "relaxed_in": "r²SCAN", "before_relaxation": {"source": "a calculated one from the Alexandria database", "space_group": "P4/mmm", "cell": {"a": 4.845, "c": 3.412}, "sites": [["Ca", "1a", 0, 0, 0], ["Y", "1c", 0.5, 0.5, 0], ["Rh", "2e", 0, 0.5, 0.5]]}}, "notes_on_the_results": {"notes": ["Another structure of this formula, one from Alexandria in space group P4/mmm too but with its atoms arranged differently, lies 21 meV per atom below the crystal. That structure has a formation energy of −0.626 eV per atom and 19.8 Å³ per atom, and is listed with 4 atoms in its primitive cell. On its own mesh of k-points, that structure's gap is zero in r²SCAN.", "No lower state came from starting with parallel spins."]}, "run_times": {"relaxation_and_ground_state": ["The learned potential PET-MAD, first guess at the structure, which DFT may not use (4 atoms): 14 s on 4 vCPUs (AMD EPYC).", "r²SCAN single point, 4 runs (4 atoms): from 7 s (432 k-points, light settings) to 11 s (432 k-points, spin-polarised, light settings) on 4 vCPUs (Intel Xeon), summing to 37 s.", "r²SCAN relaxation (4 atoms, 448 k-points, 4 steps): 12 s on 4 vCPUs (Intel Xeon).", "r²SCAN relaxation (4 atoms, 2,548 k-points, 4 steps): 12 s on 16 vCPUs (Intel Xeon).", "r²SCAN single point with band energies (4 atoms, 512 k-points, bands at 250 k-points): 11 s on 4 vCPUs (AMD EPYC).", "Together these used 8.1 vCPU-minutes."]}}